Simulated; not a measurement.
{"formula": "Nb5B2P", "space_group": "I4/mcm", "property": "relaxed structure and formation energy", "method": {"name": "r²SCAN", "program": "dft", "known_error": "On alloys and other crystals with few anions or none in our tests, it missed measured formation enthalpies by 0.05 eV per atom and volumes by 1.5% on average. Its competing phases and elements may have used any of our builds. Put on one zero, their energies agreed within 0.13 meV per atom in nine of ten, but about one magnetic run in fifty ended in another state."}, "notes": ["A learned potential took the relaxation's first steps, and DFT finished it. No distortion of lower symmetry was looked for, except any that an order of spins or orbitals brings, so the crystal may be unstable against one.", "The hull is built from a list of measured and predicted phases of these elements, in the same method. Most of those were relaxed by a learned potential and then loosely by DFT, which in a few left the potential's cell as it was.", "In our tests the cohesive energies of 22 transition metals missed by 0.4 eV per atom on average, and a compound carries its elements' errors in proportion.", "The states at the Fermi level are averaged over about 0.1 eV.", "A label such as Nb1 counts that element's sites, in the structure's order.", "Our list of phases has no other structure of this formula, so none was compared."], "values": {"formation_energy_eV_per_atom": -0.852, "energy_above_hull_meV_per_atom": 0, "cohesive_energy_eV_per_atom": 6.84, "band_gap_eV": 0.0, "states_at_fermi_level_per_eV_per_atom": 0.21, "unenhanced_sommerfeld_coefficient_mJ_per_K2_per_mol_of_atoms": 0.5, "density_g_per_cm3": 7.74, "volume_Å3_per_atom": 13.87, "magnetic_order": "none", "dimensions_of_bonding": 3, "is_polar": false, "nearest_neighbours_Å": {"B–B": 1.99, "Nb–B": 2.4, "Nb–P": 2.63}, "neighbours": {"Nb1": "4 B at 2.50 Å, 8 Nb at 2.82 Å and 2 P at 2.88 Å [NbB₄P₂ octahedron]", "Nb2": "3 B (2 at 2.40 and 1 at 2.51 Å), 2 P at 2.63 Å and 11 Nb at 2.82 to 3.29 Å", "B": "1 B at 1.99 Å and 8 Nb (4 at 2.40, 2 at 2.50 and 2 at 2.51 Å)", "P": "10 Nb (8 at 2.63 and 2 at 2.88 Å)"}, "lowest_mixture_of_other_formulas": [{"formula": "Nb3B2", "space_group": "P4/mbm", "share_of_atoms": 0.625, "formation_energy_eV_per_atom": -0.713, "structure_is_from": "the Materials Project"}, {"formula": "Nb2P", "space_group": "Pmma", "share_of_atoms": 0.375, "formation_energy_eV_per_atom": -0.931, "structure_is_from": "the Materials Project"}], "energy_above_that_mixture_meV_per_atom": -58}, "structure": {"cell": {"a": 6.203, "c": 11.533}, "sites": [["Nb", "4c", 0, 0, 0], ["Nb", "16l", 0.1685, 0.6685, 0.1401], ["B", "8h", 0.3868, 0.8868, 0], ["P", "4a", 0, 0, 0.25]], "relaxed_in": "r²SCAN", "before_relaxation": {"source": "a calculated one from the Open Quantum Materials Database", "space_group": "I4/mcm", "cell": {"a": 6.225, "c": 11.577}, "sites": [["Nb", "4c", 0, 0, 0], ["Nb", "16l", 0.1683, 0.6683, 0.1401], ["B", "8h", 0.3869, 0.8869, 0], ["P", "4a", 0, 0, 0.25]]}}, "notes_on_the_results": {"notes": ["The formation energy is relative to bcc Nb, α-rhombohedral B and black P (measured enthalpies usually start from red P or else from white P, which lies higher).", "The relaxed crystal is itself among the listed phases, one from OQMD.", "No lower state came from starting with parallel spins.", "Its electrons could fill whole bands, but these overlap the next by at least 0.83 eV."]}, "run_times": {"relaxation_and_ground_state": ["The learned potential PET-MAD, first guess at the structure, which DFT may not use (16 atoms): 15 s on 4 vCPUs (AMD EPYC).", "r²SCAN single point, 5 runs (16 atoms): from 8 s (147 k-points, light settings) to 17 s (432 k-points) on 4 vCPUs (AMD EPYC), summing to 62 s.", "r²SCAN relaxation (16 atoms, 200 k-points, 6 steps): 8 s on 16 vCPUs (AMD EPYC).", "r²SCAN single point with band energies (16 atoms, 200 k-points, bands at 112 k-points): 11 s on 16 vCPUs (AMD EPYC).", "Together these used 10 vCPU-minutes."]}}